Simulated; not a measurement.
{"formula": "AuScSnS3", "space_group": "Cmcm", "property": "effective masses", "method": {"name": "r²SCAN without spin–orbit coupling or phonons, as the bare bands' conductivity masses, averaged over each edge's carriers at 300 K", "program": "The DFT code and BoltzTraP2 26.3.1", "known_error": "In our tests against HSE06 with spin–orbit coupling, r²SCAN's mean masses were 8% off for the electrons of 12 semiconductors and 13% off for the holes of nine, which were mostly too light."}, "notes": ["A carrier's mass is the harmonic mean over directions.", "The distance to the next band is the least at one k-point, among the states within 0.1 eV of the edge.", "Spin–orbit coupling on its heavy atoms can change the masses markedly.", "Coordinates of k are in the reciprocal axes of the conventional cell."], "structure": {"cell": {"a": 3.824, "b": 14.033, "c": 10.024}, "sites": [["Au", "4c", 0, 0.3418, 0.25], ["Sc", "4a", 0, 0, 0], ["Sn", "4c", 0, 0.6839, 0.25], ["S", "4c", 0, 0.0511, 0.25], ["S", "8f", 0, 0.3751, 0.0217]], "relaxed_in": "r²SCAN", "starting_structure": "a calculated one from the Open Quantum Materials Database"}, "values": {"electron_mass_mₑ": 0.41, "electron_masses_by_direction_mₑ": {"along b": 0.32, "along a": 0.42, "along c": 0.58}, "electron_density_of_states_mass_mₑ": 1.8, "effective_density_of_conduction_states_at_300_K_per_cm3": 6e+19, "conduction_bottom_at": "zone-boundary point k = (0.5, 0.5, 0.5)", "distance_to_the_next_conduction_band_eV": 0.0, "hole_mass_mₑ": 0.42, "hole_masses_by_direction_mₑ": {"along b": 0.19, "along a": 0.61, "along c": 2.5}, "hole_density_of_states_mass_mₑ": 0.75, "effective_density_of_valence_states_at_300_K_per_cm3": 1.6e+19, "valence_top_at": "Γ", "distance_to_the_next_valence_band_eV": 0.26}, "ground_state": {"method": "r²SCAN", "program": "dft", "energy_above_hull_meV_per_atom": 39, "magnetic_order": "none"}, "notes_on_the_results": {"notes": ["Two bands meet at the conduction bottom, to within 5 meV.", "The remaining notes are on the crystal's structure and ground state.", "At its size, the gap in r²SCAN is typically 20 to 40% too narrow, by our tests, and can be under half the real one."]}, "run_times": {"this_property": ["r²SCAN single point with band energies, 2 runs (12 atoms, 96 k-points): 13 s (bands at 1 k-point) and 20 s (bands at 48 k-points) on 4 vCPUs (AMD EPYC).", "r²SCAN single point with band energies, 5 runs (12 atoms, 96 k-points): from 13 s (bands at 257 k-points) to 19 s (bands at 320 k-points) on 16 vCPUs (AMD EPYC), summing to 77 s.", "BoltzTraP2, band interpolation and Boltzmann transport (12 atoms, 4 bands, 751 irreducible k-points): 25 s on 4 vCPUs (AMD EPYC).", "Together these used 24 vCPU-minutes."]}}